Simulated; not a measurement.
{"formula": "CoP2", "space_group": "P2_1/c", "property": "each d shell's own U and V, and the gap and moments with them", "method": {"name": "linear response for U and V in r²SCAN, starting from the crystal as relaxed in r²SCAN", "program": "dft", "settings": {"element": "Co"}, "run_in": "r²SCAN+U+V", "as_run": ["The DFT code calculated U and V by linear response in r²SCAN, without spin and with no atom moved, and repeated that until they were self-consistent."], "by_quantity": ["band gap: r²SCAN with its own U and V"], "in_general": "U, the repulsion within a d shell, and V, that with the ligands' p shells, come from their occupations' response to shifted levels, self-consistently in r²SCAN, on the ground state's structure and magnetic order. A U belongs to its functional and orbitals, here the 2+ ions'. Gaps missed measured ones by 0.4 eV on average in chlorides, bromides and chalcogenides, and 1 in oxides. MnF₂'s is over 3 eV too narrow. The DFT code calculates the states, their responses and each U and V. Our own scripts take means, gaps and orbitals' shares from its outputs, and the middle of any V that it gives only as a range.", "caveats": ["U and V are calculated, but the orbitals on which they act were chosen here partly for giving gaps nearer to some measured ones, perhaps including this crystal's."]}, "notes": ["The DFT code calculated U and V by linear response in r²SCAN, without spin and with no atom moved, and repeated that until they were self-consistent."], "structure": {"cell": {"a": 5.519, "b": 5.523, "c": 5.586, "beta": 114.34}, "sites": [["Co", "4e", 0.2279, 0.0019, 0.2123], ["P", "4e", 0.1607, 0.1279, 0.8187], ["P", "4e", 0.3424, 0.6262, 0.1327]], "relaxed_in": "r²SCAN", "starting_structure": "a measured one from the Crystallography Open Database"}, "values": {"mean_U_by_linear_response_in_r²SCAN_in_eV": 8.56, "mean_V_to_the_ligands_by_linear_response_in_r²SCAN_in_eV": 0.56, "band_gap_by_r²SCAN+U+V_in_eV": 0, "band_gap_by_r²SCAN+U_with_its_own_U_and_no_V_in_eV": 0, "largest_moment_of_an_atom_by_r²SCAN+U+V_in_μB": 0}, "notes_on_the_results": {"notes": ["U: Co 8.56 eV. V: Co–P 0.62 eV at 2.19 Å and 0.48 eV at 2.28 Å, with 0.53 to 0.59 eV at lengths between.", "Raising the d levels of one Co atom drives electrons out of its shell at 0.424 per eV with the potential held, and at 0.0962 once the other electrons have responded. U is roughly the difference of those two rates' reciprocals.", "Occupations of the natural d orbitals, out of 1: Co, 7.87 electrons, 0.95 × 2, 0.91, 0.61, 0.53 of each spin.", "Band gap: U and V give none, the same U alone gives none, and plain r²SCAN gives 0.54 eV. A U lowers any orbital that bonding has more than half filled, even a formally empty one, and so can narrow a gap.", "Within 0.3 eV of the Fermi level the states are 66% P p and 25% Co d. Here d is counted on the 2+ ions' orbitals.", "The run has no spin, as the ground state has no moments, so its U can't open a Mott gap."]}, "run_times": {"this_calculation": ["r²SCAN+U+V self-consistent Hubbard parameters by DFPT with ground states and bands (12 atoms, 108 k-points, 4-point q-mesh): 9.3 min on 16 vCPUs (AMD EPYC)."]}}